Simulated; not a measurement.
{"formula": "CoTa2F12", "space_group": "P-1", "property": "infrared spectrum", "method": {"name": "r²SCAN+U+rVV10 (U = 2.3 eV on Co), from the harmonic vibrations at Γ and the Born charges, with those charges from Berry phases, and with the electronic permittivity in HSE06", "program": "dft", "known_error": "In our tests of r²SCAN on 200 measured infrared and Raman lines of 41 crystals, half of the frequencies were within 1.6% and nine in ten within 7%, soft ones worst, but no intensity was compared with a measurement; none of those tests was on a magnet."}, "notes": ["In our tests HSE06's electronic permittivity was 5% below the measured one in MnO, and 7 to 25% below PBEsol+U's in four oxides.", "By symmetry, the optical modes are 21Ag, seen in Raman spectra alone; and 21Au, seen in infrared spectra alone.", "Only a few kinds of bond are examined in naming a mode's motion, so it may also stretch others.", "The lines are at their harmonic, transverse frequencies. Stability away from Γ wasn't calculated. Intensities are areas, averaged over directions and for a mole of the formula as it's written. A relative one has the largest as 100, and is null where symmetry forbids the line. Only the main shares of the kinetic energy are given.", "The values leave out spin–orbit coupling.", "The remaining notes are on the crystal's structure and ground state.", "In our tests on five chlorides and bromides, the gap in r²SCAN with a U was up to 1.5 eV too narrow. We have tested no fluoride, whose gap may be several eV too narrow.", "r²SCAN+U+rVV10 can choose the wrong magnetic order, or give one to a crystal that really has none."], "caution": "The crystal's structure or ground state is in some doubt; see the notes after the results.", "values": {"infrared_active_lines": 21, "strongest_line_cm-1": 555, "its_intensity_km_per_mol": 958, "total_intensity_km_per_mol": 4209, "highest_polar_longitudinal_frequency_cm-1": 742, "lines": [{"frequency_cm-1": 67, "symmetry": "Ag", "relative_intensity": null, "raman_active": true, "kinetic_energy": "Ta 56%, F 44%"}, {"frequency_cm-1": 70, "symmetry": "Ag", "relative_intensity": null, "raman_active": true, "kinetic_energy": "Ta 61%, F 39%"}, {"frequency_cm-1": 81, "symmetry": "Ag", "relative_intensity": null, "raman_active": true, "kinetic_energy": "Ta 63%, F 37%"}, {"frequency_cm-1": 94, "symmetry": "Au", "relative_intensity": 0, "raman_active": false, "kinetic_energy": "F 88%"}, {"frequency_cm-1": 96, "symmetry": "Au", "relative_intensity": 0, "raman_active": false, "kinetic_energy": "F 93%"}, {"frequency_cm-1": 103, "symmetry": "Au", "relative_intensity": 0, "raman_active": false, "kinetic_energy": "F 93%"}, {"frequency_cm-1": 115, "symmetry": "Ag", "relative_intensity": null, "raman_active": true, "kinetic_energy": "F 93%"}, {"frequency_cm-1": 124, "symmetry": "Ag", "relative_intensity": null, "raman_active": true, "kinetic_energy": "F 94%"}, {"frequency_cm-1": 141, "symmetry": "Au", "relative_intensity": 6, "raman_active": false, "kinetic_energy": "F 89%"}, {"frequency_cm-1": 145, "symmetry": "Ag", "relative_intensity": null, "raman_active": true, "kinetic_energy": "F 96%"}, {"frequency_cm-1": 156, "symmetry": "Au", "relative_intensity": 6, "raman_active": false, "kinetic_energy": "F 78%, Co 22%"}, {"frequency_cm-1": 158, "symmetry": "Ag", "relative_intensity": null, "raman_active": true, "kinetic_energy": "F 93%"}, {"frequency_cm-1": 174, "symmetry": "Au", "relative_intensity": 14, "raman_active": false, "kinetic_energy": "F 64%, Co 23%"}, {"frequency_cm-1": 175, "symmetry": "Ag", "relative_intensity": null, "raman_active": true, "kinetic_energy": "F 95%"}, {"frequency_cm-1": 179, "symmetry": "Au", "relative_intensity": 14, "raman_active": false, "kinetic_energy": "F 60%, Ta 21%, Co 19%"}, {"frequency_cm-1": 185, "symmetry": "Au", "relative_intensity": 4, "raman_active": false, "kinetic_energy": "F 76%, Co 18%"}, {"frequency_cm-1": 195, "symmetry": "Au", "relative_intensity": 24, "raman_active": false, "kinetic_energy": "F 75%, Ta 23%"}, {"frequency_cm-1": 199, "symmetry": "Ag", "relative_intensity": null, "raman_active": true, "kinetic_energy": "F 89%"}, {"frequency_cm-1": 223, "symmetry": "Ag", "relative_intensity": null, "raman_active": true, "kinetic_energy": "F 90%"}, {"frequency_cm-1": 223, "symmetry": "Au", "relative_intensity": 10, "raman_active": false, "kinetic_energy": "F 67%, Co 21%"}, {"frequency_cm-1": 247, "symmetry": "Ag", "relative_intensity": null, "raman_active": true, "kinetic_energy": "F 92%"}, {"frequency_cm-1": 249, "symmetry": "Au", "relative_intensity": 2, "raman_active": false, "kinetic_energy": "F 67%, Co 27%"}, {"frequency_cm-1": 256, "symmetry": "Ag", "relative_intensity": null, "raman_active": true, "kinetic_energy": "F 85%, Ta 15%"}, {"frequency_cm-1": 276, "symmetry": "Au", "relative_intensity": 4, "raman_active": false, "kinetic_energy": "F 82%, Co 16%"}, {"frequency_cm-1": 296, "symmetry": "Ag", "relative_intensity": null, "raman_active": true, "kinetic_energy": "F 100%"}, {"frequency_cm-1": 308, "symmetry": "Ag", "relative_intensity": null, "raman_active": true, "kinetic_energy": "F 99%"}, {"frequency_cm-1": 308, "symmetry": "Au", "relative_intensity": 10, "raman_active": false, "kinetic_energy": "Co 49%, F 45%"}, {"frequency_cm-1": 314, "symmetry": "Au", "relative_intensity": 11, "raman_active": false, "kinetic_energy": "F 81%, Co 16%"}, {"frequency_cm-1": 316, "symmetry": "Ag", "relative_intensity": null, "raman_active": true, "kinetic_energy": "F 97%"}, {"frequency_cm-1": 342, "symmetry": "Au", "relative_intensity": 7, "raman_active": false, "kinetic_energy": "F 75%, Co 23%"}, {"frequency_cm-1": 468, "symmetry": "Ag", "relative_intensity": null, "raman_active": true, "kinetic_energy": "F 96%", "motion": "stretches Ta–F"}, {"frequency_cm-1": 484, "symmetry": "Ag", "relative_intensity": null, "raman_active": true, "kinetic_energy": "F 95%", "motion": "stretches Ta–F"}, {"frequency_cm-1": 497, "symmetry": "Au", "relative_intensity": 64, "raman_active": false, "kinetic_energy": "F 96%", "motion": "stretches Ta–F"}, {"frequency_cm-1": 509, "symmetry": "Au", "relative_intensity": 71, "raman_active": false, "kinetic_energy": "F 95%", "motion": "stretches Ta–F"}, {"frequency_cm-1": 555, "symmetry": "Au", "relative_intensity": 100, "raman_active": false, "kinetic_energy": "F 90%", "motion": "stretches Ta–F"}, {"frequency_cm-1": 629, "symmetry": "Ag", "relative_intensity": null, "raman_active": true, "kinetic_energy": "F 91%", "motion": "stretches Ta–F"}, {"frequency_cm-1": 662, "symmetry": "Ag", "relative_intensity": null, "raman_active": true, "kinetic_energy": "F 91%", "motion": "stretches Ta–F"}, {"frequency_cm-1": 666, "symmetry": "Au", "relative_intensity": 40, "raman_active": false, "kinetic_energy": "F 91%", "motion": "stretches Ta–F"}, {"frequency_cm-1": 677, "symmetry": "Au", "relative_intensity": 44, "raman_active": false, "kinetic_energy": "F 92%", "motion": "stretches Ta–F"}, {"frequency_cm-1": 683, "symmetry": "Ag", "relative_intensity": null, "raman_active": true, "kinetic_energy": "F 90%", "motion": "stretches Ta–F"}, {"frequency_cm-1": 730, "symmetry": "Au", "relative_intensity": 8, "raman_active": false, "kinetic_energy": "F 98%", "motion": "stretches Ta–F"}, {"frequency_cm-1": 736, "symmetry": "Ag", "relative_intensity": null, "raman_active": true, "kinetic_energy": "F 95%", "motion": "stretches Ta–F"}]}, "structure": {"cell": {"a": 4.928, "b": 5.356, "c": 8.701, "alpha": 74.64, "beta": 90.34, "gamma": 63.88}, "sites": [["Co", "1a", 0, 0, 0], ["Ta", "2i", 0.2627, 0.5161, 0.7289], ["F", "2i", 0.0299, 0.263, 0.4502], ["F", "2i", 0.0078, 0.7377, 0.8673], ["F", "2i", 0.0664, 0.2644, 0.8028], ["F", "2i", 0.4536, 0.7413, 0.0673], ["F", "2i", 0.4541, 0.7503, 0.7096], ["F", "2i", 0.463, 0.7359, 0.3708]], "relaxed_in": "r²SCAN+U+rVV10 (U = 2.3 eV on Co)", "starting_structure": "a guess, made by putting other elements into another crystal's structure, and relaxing or resizing it with learned potentials"}, "ground_state": {"method": "r²SCAN+U+rVV10", "program": "dft", "energy_above_hull_meV_per_atom": 0, "magnetic_order": "ferromagnetic", "kind_of_order_is_decided_in_this_method": false}, "notes_on_the_results": {"notes": ["The Born charges, as means over directions and each element's atoms, are 2.42 for Co, 5.23 for Ta and −1.07 for F. A line's dipole needn't follow from the mean Born charges, since their principal values run from −2.31 to −0.52 for F.", "The remaining notes are on the crystal's structure and ground state.", "The magnetic order is undecided, since the lowest states are too close to rank with confidence."]}, "run_times": {"this_property": ["r²SCAN+U+rVV10 finite-difference Γ-point phonons with their ground state (15 atoms, 60 k-points, spin-polarised): 5.8 min on 16 vCPUs (AMD EPYC).", "r²SCAN+U+rVV10 single point with Berry-phase polarisation, 46 runs (15 atoms, 75 k-points, spin-polarised): 10 to 21 s each on 16 vCPUs (AMD EPYC), summing to 13 min.", "HSE06 single point (15 atoms, 18 k-points, spin-polarised): 2.8 min on 16 vCPUs (AMD EPYC).", "HSE06 DFPT permittivity and Born charges with their ground state (15 atoms, 18 k-points, further k-points of its own for the field's response, spin-polarised): 4.0 min on 16 vCPUs (AMD EPYC).", "Together these used 6.8 vCPU-hours."]}}